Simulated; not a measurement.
{"formula": "In2VTe4", "space_group": "P-3m1", "property": "refractive index and optical absorption", "method": {"name": "r²SCAN+rVV10 by independent particles, moved to HSE06's gap, without excitons, local fields, phonons or spin–orbit coupling", "program": "dft", "known_error": "We have no test on magnets, and in our tests on 54 other crystals with direct gaps over 1.2 eV, it missed the refractive index measured below the gap by 3% on average."}, "notes": ["In a magnet one shift for all transitions is crude, and those within an ion's own shell, which colour many such crystals, are missing. Local fields would lower the index and the absorption most for light polarised perpendicular to its layers. In our tests on four layered semiconductors, that index less the one within the layers was 0.2 to 0.6 too high, so a large birefringence may be half the real one, and a small one many times too small or of the wrong sign. If p, d or f levels of Te form a band edge, spin–orbit coupling mixes them, which can brighten a weak or forbidden transition, though not one that parity forbids.", "HSE06 can open a false gap in a magnetic chalcogenide, pnictide or intermetallic compound of V, Cr, Fe, Co or Ni that is really a metal, or make a real gap far too wide: in one of our tests three times the measured one.", "The onsets share the error of HSE06's gap. In our tests on 44 magnetic insulators of 3d metals, HSE06 missed the measured gap, mostly an edge of absorption, by 0.7 eV on average, and was usually too wide.", "The remaining notes are on the crystal's structure and ground state.", "Without a U, the gap in r²SCAN+rVV10 of a compound with moments on an open d shell can be several times too narrow.", "r²SCAN+rVV10 can choose the wrong magnetic order, or give one to a crystal that really has none."], "caution": "Some of these results are doubtful; see the notes after them.", "structure": {"cell": {"a": 4.322, "c": 14.255}, "sites": [["In", "2d", "1/3", "2/3", 0.2863], ["V", "1a", 0, 0, 0], ["Te", "2d", "1/3", "2/3", 0.0948], ["Te", "2d", "1/3", "2/3", 0.6187]], "relaxed_in": "r²SCAN+rVV10", "starting_structure": "a calculated one, made by putting other elements into a structure from the Materials Project or the Crystallography Open Database and relaxing it with the learned potential PET-OMat"}, "values": {"refractive_index_at_long_wavelengths": 3.02, "electronic_permittivity": 9.09, "refractive_index_at_589_nm": 3.26, "refractive_index_at_589_nm_by_polarisation": {"across c": 3.2, "along c": 3.4}, "birefringence_at_long_wavelengths": 0.325, "birefringence_at_589_nm": 0.199, "abbe_number": null, "onset_of_direct_absorption_at_1_per_μm_eV": 1.19, "onset_above_band_gap_eV": 0.06, "onset_of_direct_absorption_at_10_per_μm_eV": 2.41, "direct_absorption_at_589_nm_per_μm": 6.9, "efficiency_of_an_ideal_solar_cell_0.5_μm_thick_by_direct_absorption_percent": 30.7}, "ground_state": {"method": "r²SCAN+rVV10", "program": "dft", "energy_above_hull_meV_per_atom": 0, "magnetic_order": "antiferromagnetic", "kind_of_order_is_decided_in_this_method": false}, "notes_on_the_results": {"notes": ["Every transition is moved up by 0.33 eV, which makes the least direct gap 1.13 eV, as in HSE06. That is also its band gap.", "The transition across r²SCAN+rVV10's least direct gap is weak: its Kane energy 2|p|²/m is 0.02 eV, as a mean over polarisations (0.03 across c and 0.00 along c). The first transition at that point whose mean Kane energy is 1 eV or more lies 1.60 eV higher.", "The polarisations' onsets lie close together: their spread, from where one reaches 1 per μm to where all do, is 0.04 eV.", "Up to 8 eV, the mean ε₂, smoothed, has a peak of 13 at 4.0 eV.", "Light of 589 nm lies above the direct gap, so the index there is the real part of a complex one, which we haven't tested and which can change fast with the wavelength. The mean index rises by 0.2506 from 656 to 486 nm, for an Abbe number of 9.1, which doesn't count, since the crystal absorbs at or near those wavelengths.", "Sunlight (AM1.5G) offers 43.3 mA/cm² above the band gap of 1.13 eV, of which a film 500 nm thick on a mirror, with no reflection at its front, absorbs 39.8. With only the radiative loss of a perfect absorber with that gap, a film's efficiency would be 30.7%.", "The remaining notes are on the crystal's structure and ground state.", "The magnetic order is undecided, since the lowest states are too close to rank with confidence.", "The gap depends on the order: in r²SCAN+rVV10 and on the same k-points, another state, with a net moment of 3.0 μB per formula unit, has a gap that is 0.20 eV narrower."]}, "run_times": {"this_property": ["HSE06 single point with band energies (14 atoms, 25 k-points, bands at 7 k-points, spin-polarised): 91 s on 16 vCPUs (Intel Xeon).", "r²SCAN+rVV10 single point with independent-particle optics, 2 runs (14 atoms, 144 k-points, spin-polarised): 49 s (1 k-point for the optics, 34 empty bands) and 13 min (90 empty bands) on 16 vCPUs (Intel Xeon).", "Together these used 4.2 vCPU-hours."]}}